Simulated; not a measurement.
{"formula": "Pr6Fe13Cd", "space_group": "I4/mcm", "property": "relaxed structure and formation energy", "method": {"name": "r²SCAN", "program": "our DFT code", "known_error": "On magnetic metals in our tests, it missed measured formation enthalpies by 0.08 eV per atom and volumes by 2% on average. Its competing phases and elements may have used any of our builds. Put on one zero, their energies agreed within 0.13 meV per atom in nine of ten, but about one magnetic run in fifty ended in another state."}, "notes": ["A learned potential took the relaxation's first steps, and DFT finished it. No distortion of lower symmetry was looked for, except any that an order of spins or orbitals brings, so the crystal may be unstable against one.", "The hull is built from a list of measured and predicted phases of these elements, in the same method. Most of those were relaxed by a learned potential and then loosely by DFT, which in a few left the potential's cell as it was.", "The states at the Fermi level are averaged over about 0.1 eV.", "A label such as Pr1 counts that element's sites, in the structure's order.", "Our list of phases has no other structure of this formula, so none was compared.", "Pr is calculated as trivalent, with its 4f electrons held in the core, so their moment and levels are left out. Its PAW file is pslibrary's, regenerated with an added f projector that was set by agreement with VASP.", "Holding 4f in the core leaves false steps in formation energy from one lanthanide to the next. The energy above the hull mostly cancels these steps. r²SCAN puts the magnetic metals Cr, Fe and Co too low in energy beside many of their compounds, so one that has been made can seem unstable, most of all where that element is among its competing phases. In our tests, the formation energies of CoSb, Co₂P, Zr₂Co, HfCo₂, FeGe, FeSi and Cr₃Si lay about 0.1 to 0.2 eV per atom above measured ones, but those of Pt's alloys with Cr or Fe (CrPt₃, FePt, FePt₃ and Fe₃Pt) lay about as far below. A frozen 4f shell overstates the lanthanides' contraction.", "r²SCAN can give a metal moments that are too large, or that the real one lacks, and can choose the wrong order."], "caution": "Some of these results are doubtful; see the notes after them.", "structure": {"cell": {"a": 8.136, "c": 23.834}, "sites": [["Pr", "8f", 0, 0, 0.1073], ["Pr", "16l", 0.1608, 0.6608, 0.1861], ["Fe", "4d", 0, 0.5, 0], ["Fe", "16k", 0.0675, 0.2078, 0], ["Fe", "16l", 0.1137, 0.6137, 0.4094], ["Fe", "16l", 0.1777, 0.6777, 0.0572], ["Cd", "4a", 0, 0, 0.25]], "relaxed_in": "r²SCAN", "before_relaxation": {"source": "a calculated one from the Materials Project", "space_group": "I4/mcm", "cell": {"a": 8.117, "c": 23.624}, "sites": [["Pr", "8f", 0, 0, 0.1047], ["Pr", "16l", 0.1628, 0.6628, 0.1846], ["Fe", "4d", 0, 0.5, 0], ["Fe", "16k", 0.0663, 0.211, 0], ["Fe", "16l", 0.1132, 0.6132, 0.4067], ["Fe", "16l", 0.1787, 0.6787, 0.0582], ["Cd", "4a", 0, 0, 0.25]]}}, "values": {"formation_energy_eV_per_atom": 0.0, "energy_above_hull_meV_per_atom": 37, "band_gap_eV": 0.0, "states_at_fermi_level_per_eV_per_atom": 0.79, "unenhanced_sommerfeld_coefficient_mJ_per_K2_per_mol_of_atoms": 1.87, "density_g_per_cm3": 7.09, "volume_Å3_per_atom": 19.72, "magnetic_order_without_4f_moments": "ferromagnetic", "kind_of_order_is_decided_in_this_method": false, "net_moment_without_4f_moments_μB_per_formula_unit": 30.65, "dimensions_of_bonding": 3, "is_polar": false, "nearest_neighbours_Å": {"Fe–Fe": 2.44, "Pr–Fe": 3.08, "Pr–Cd": 3.4}, "neighbours": {"Pr1": "12 Fe (4 at 3.11, 4 at 3.22 and 4 at 3.30 Å), 1 Cd at 3.40 Å and 4 Pr at 3.59 Å", "Pr2": "4 Fe (1 at 3.08, 2 at 3.21 and 1 at 3.45 Å), 2 Cd at 3.41 Å and 4 Pr (2 at 3.59, 1 at 3.67 and 1 at 3.70 Å)", "Fe1": "12 Fe (4 at 2.44, 4 at 2.46 and 4 at 2.53 Å) [icosahedron]", "Fe2": "10 Fe at 2.44 to 2.63 Å and 2 Pr at 3.11 Å", "Fe3": "7 Fe at 2.53 to 2.63 Å and 5 Pr (2 at 3.21, 2 at 3.30 and 1 at 3.45 Å) [icosahedron]", "Fe4": "9 Fe at 2.46 to 2.73 Å and 3 Pr (1 at 3.08 and 2 at 3.22 Å) [icosahedron]", "Cd": "10 Pr (2 at 3.40 and 8 at 3.41 Å)"}, "lowest_mixture_of_other_formulas": [{"formula": "Fe", "share_of_atoms": 0.65}, {"formula": "Pr", "share_of_atoms": 0.25}, {"formula": "PrCd", "space_group": "Pm-3m", "share_of_atoms": 0.1, "formation_energy_eV_per_atom": -0.374, "structure_is_from": "the Materials Project"}], "energy_above_that_mixture_meV_per_atom": 37}, "notes_on_the_results": {"notes": ["Another state ties with parallel spins, which are shown by convention.", "The formation energy is relative to double hcp Pr, ferromagnetic bcc Fe and hcp Cd.", "The relaxed crystal is itself among the listed phases, one from the Materials Project, and the Materials Project or the COD lists a sample in its space group.", "The magnetic order is undecided, since the lowest states are too close to rank with confidence."]}, "run_times": {"relaxation_and_ground_state": ["The learned potential PET-OMat, first guess at the structure, which DFT may not use (40 atoms): 10 s on 4 vCPUs (AMD EPYC).", "Our DFT code, r²SCAN single point, 2 runs (40 atoms, spin-polarised): 4.1 min (75 k-points, light settings) and 5.7 min (16 k-points) on 4 vCPUs.", "Our DFT code, r²SCAN single point, 2 runs (40 atoms, 75 k-points, spin-polarised, light settings): 92 s to 2.8 min each on 16 vCPUs (AMD EPYC).", "Our DFT code, r²SCAN single point, 12 runs (spin-polarised, light settings): from 19 s (40 atoms, 75 k-points) to 7.3 min (80 atoms, 32 k-points) on one H100 GPU, summing to 35 min.", "Our DFT code, r²SCAN single point, 3 runs (spin-polarised, light settings): from 13 min to 15 min (both of those: 80 atoms, 32 k-points) on 32 vCPUs, summing to 41 min.", "Our DFT code, r²SCAN relaxation, 3 runs (spin-polarised): from 7 s (40 atoms, 75 k-points, 6 steps) to 14 s (40 atoms, 75 k-points, 15 steps) on one H100 GPU, summing to 31 s.", "Our DFT code, r²SCAN single point, 7 runs (40 atoms): from 92 s (64 k-points, spin-polarised, light settings) to 11 min (147 k-points, spin-polarised) on 4 vCPUs, summing to 40 min.", "Our DFT code, r²SCAN single point, 9 runs (spin-polarised): from 39 s (40 atoms, 75 k-points, light settings) to 2.8 min (80 atoms, 72 k-points) on 16 vCPUs, summing to 15 min.", "Our DFT code, r²SCAN single point, 6 runs (spin-polarised, light settings): from 5 s (40 atoms, 75 k-points) to 6 s (80 atoms, 32 k-points) on one H100 GPU, summing to 33 s.", "Our DFT code, r²SCAN single point, with its SCF unconverged, 3 runs (40 atoms, 75 k-points, spin-polarised, light settings): 14 to 59 min each on 4 vCPUs, summing to 1.8 h.", "Our DFT code, r²SCAN single point, with its SCF unconverged, 3 runs (80 atoms, 32 k-points, spin-polarised, light settings): 17 to 27 min each on 16 vCPUs, summing to 69 min.", "Our DFT code, r²SCAN single point with band energies (40 atoms, 144 k-points, bands at 34 k-points, spin-polarised): 2.0 min on 16 vCPUs (AMD EPYC).", "Together these used 57 vCPU-hours and 36 min of an H100."]}}